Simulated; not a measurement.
{"formula": "Y6MoO12", "space_group": "R-3", "property": "point defect", "of": {"defect": "Mn on Mo's site"}, "method": {"name": "HSE06 supercell at one k-point, with the atoms relaxed from where r²SCAN left them after a search in PBEsol, and corrected for its size", "program": "VASP 6.6.1, with our DFT code for the band gap and the permittivities, and pydefect 0.10.1 for the correction", "known_error": "Twelve levels of V to Ni in five semiconductors, none an oxide or halide, lay 0.2 eV too near the valence band on average and up to 0.75; those tests had no relaxation in the hybrid."}, "notes": ["Charges from +1 to −3 were calculated, in a supercell of 76 atoms whose images lie 9.8 Å apart. There, at one mean-value k-point, away from Γ, VASP relaxed 29 defect structures with PBEsol, and then, with r²SCAN, the best at each charge that the defect held. A relaxation stops, often at its first step in the second functional, once it is predicted to gain under 4 meV more in the first or 8 meV in the second, and that gain is counted. One that runs out of steps may have up to 50 meV left. The size correction (after Kumagai and Oba) uses a static permittivity of 18 to 32 by axis.", "The remaining notes are on the crystal's structure and ground state.", "The gap in r²SCAN is typically 20 to 30% too narrow, by our tests."], "caution": "Some of these results are doubtful; see the notes after them.", "values": {"stable_charges": null, "transition_levels": null}, "structure": {"cell": {"a": 9.75, "c": 9.326}, "sites": [["Y", "18f", 0.0424, 0.2551, 0.6439], ["Mo", "3a", 0, 0, 0], ["O", "18f", 0.032, 0.2235, 0.4003], ["O", "18f", 0.038, 0.1828, 0.8879]], "relaxed_in": "r²SCAN", "starting_structure": "a calculated one from the Materials Cloud three-dimensional crystals database, as copied in the data set Massive Atomic Diversity"}, "ground_state": {"method": "r²SCAN", "program": "our DFT code", "energy_above_hull_meV_per_atom": 0, "magnetic_order": "none"}, "notes_on_the_results": {"notes": ["VASP then relaxed the perfect cell and five of the defect's structures in HSE06, on the same lattice. The perfect cell's atoms moved by up to 0.02 Å, which gained 0.09 eV, and the defect's structures were given the same moves beforehand. The valence-band top is the perfect cell's highest level, moved by r²SCAN's step from its k-point to the true top. The gap of 3.85 eV is HSE06's by our DFT code on r²SCAN's structure, plus the 0.21 eV by which relaxing widened it at the cell's k-point.", "With r²SCAN, VASP also ran the states that are stable or nearly so in a larger supercell, of 152 atoms whose images lie 12.9 Å apart, but at a charge of +1, a carrier that was held in the first cell didn't stay localised there. So they all keep the first cell's energies, of which that state's is less sure than usual.", "Its levels in HSE06 aren't settled, since not every run finished soundly.", "Counting from the valence-band top, the study from r²SCAN's energies, in HSE06's gap of 3.64 eV on r²SCAN's structure, has (+1/0) at 0.66 eV; (0/−1) at 1.09 eV; (−1/−2) at 1.10 eV; (−2/−3) at 3.10 eV.", "These further numbers aren't settled. By HSE06's own states, at +1, −2 and −3, (+1/−2) lies 0.89 eV above the valence-band top, and (−2/−3) lies 1.17 eV below the conduction-band bottom."]}, "run_times": {"this_property": ["Our DFT code, r²SCAN single point (19 atoms, 54 k-points): 7 s on 4 vCPUs (Intel Xeon 6975P-C).", "Our DFT code, HSE06 single point with band energies (19 atoms, 54 k-points, bands at 5 k-points): 1.8 min on 16 vCPUs (AMD EPYC).", "Our DFT code, r²SCAN single point with band energies (19 atoms, 100 k-points, bands at 4 k-points): 10 s on 4 vCPUs (Intel Xeon Platinum 8488C).", "Our DFT code, r²SCAN DFPT Γ-point phonons, permittivity and Born charges with their ground state (19 atoms, 81 k-points, further k-points of its own for the field's response): 40 s on 16 vCPUs (AMD EPYC).", "pydefect, finite-size charge corrections, 35 runs: 1 to 4 s each on 4 vCPUs, summing to 88 s.", "Its runs, timed or not, include those on the perfect crystal, and the semilocal search for the defect's structures."]}}